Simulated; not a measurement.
{"formula": "K2Np2VS6", "space_group": "C2/m", "property": "Bader charges", "method": {"name": "r²SCAN+rVV10, with Bader's analysis of the density", "program": "our DFT code", "known_error": "In our tests on over 100 crystals, our DFT code's and VASP's mean charges of an element differed by 0.01 e in the median, and by about 0.3 e at most, in perchlorates, where our DFT code's match a calculation with all the electrons."}, "notes": ["A Bader charge is not an oxidation state: in a salt it's usually smaller, and in an alloy it also counts how the atoms share the space.", "Our own script averages the atoms' charges, and gives any maximum of the density on a bond between two like atoms of a non-metal or metalloid to those atoms.", "The values leave out spin–orbit coupling.", "The remaining notes are on the crystal's structure and ground state.", "A partly filled 5f shell has several states in r²SCAN, and a calculation can end in one that is up to 0.1 eV per atom above the lowest, with another gap and another ranking of the magnetic orders.", "The ground state's moments on neptunium are the spins alone, without the orbital moments that spin–orbit coupling brings. The real moments on neptunium, and their order, may be quite different, or they may vanish.", "r²SCAN puts the filled 5f levels of neptunium too high and the empty ones too low, so the real gap may be much wider than r²SCAN's.", "r²SCAN+rVV10 can choose the wrong magnetic order, or give one to a crystal that really has none."], "caution": "The crystal's structure or ground state is in some doubt; see the notes after the results.", "values": {"mean_charges_e": {"K": 0.82, "Np": 2.0, "V": 1.41, "S": -1.18}, "mean_basin_volumes_Å3": {"K": 21.6, "Np": 19.1, "V": 11.3, "S": 31.3}}, "structure": {"cell": {"a": 6.729, "b": 11.522, "c": 7.758, "beta": 106.84}, "sites": [["K", "4g", 0, 0.1686, 0], ["Np", "4h", 0, 0.3335, 0.5], ["V", "2c", 0, 0, 0.5], ["S", "4i", 0.2486, 0, 0.3063], ["S", "8j", 0.2248, 0.1588, 0.6953]], "relaxed_in": "r²SCAN+rVV10", "starting_structure": "a calculated one from the Alexandria database"}, "ground_state": {"method": "r²SCAN+rVV10", "program": "our DFT code", "energy_above_hull_meV_per_atom": 46, "magnetic_order": "ferromagnetic", "kind_of_order_is_decided_in_this_method": false}, "notes_on_the_results": {"notes": ["The basins leave out 3% of the cell, where the density is under 0.001 electrons per bohr³.", "The remaining notes are on the crystal's structure and ground state.", "The magnetic order is undecided, since the lowest states are too close to rank with confidence."]}, "run_times": {"this_property": ["Our DFT code, r²SCAN+rVV10 single point with Bader charges (11 atoms, 192 k-points, spin-polarised): 2.4 min on 16 vCPUs (Intel Xeon)."]}}